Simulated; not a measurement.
{"formula": "C28H18N4O2", "space_group": "P-1", "property": "effective masses", "method": {"name": "r²SCAN+rVV10 without spin–orbit coupling or phonons, as the bare bands' conductivity masses, averaged over each edge's carriers at 300 K", "program": "The DFT code and BoltzTraP2 26.3.1"}, "notes": ["A carrier's mass is the harmonic mean over directions.", "The distance to the next band is the least at one k-point, among the states within 0.1 eV of the edge.", "Coordinates of k are in the reciprocal axes of the conventional cell."], "caution": "Some of these results are doubtful; see the notes after them.", "values": {"electron_mass_mₑ": 1.7, "electron_masses_by_direction_mₑ": {"at 8° from b": 0.63, "at 14° from [10−1]": 7.7, "at 23° from the normal to the bc plane": 13}, "electron_density_of_states_mass_mₑ": 3.5, "effective_density_of_conduction_states_at_300_K_per_cm3": 1.7e+20, "conduction_bottom_at": "zone-boundary point k = (0.5, −0.5, 0.5)", "distance_to_the_next_conduction_band_eV": 1.09, "hole_mass_mₑ": 5.6, "hole_masses_by_direction_mₑ": {"at 22° from [1−1−1]": 2.8, "at 13° from [111]": 6.8, "at 9° from [01−1]": 34}, "hole_density_of_states_mass_mₑ": 5.4, "effective_density_of_valence_states_at_300_K_per_cm3": 3.1e+20, "valence_top_at": "zone-boundary point k = (0, 0.5, 0)", "distance_to_the_next_valence_band_eV": 0.45}, "structure": {"cell": {"a": 6.43, "b": 9.86, "c": 9.654, "alpha": 111.17, "beta": 97.14, "gamma": 106.05}, "sites": [["C", "2i", 0.0301, 0.1584, 0.0618], ["C", "2i", 0.0429, 0.3178, 0.1102], ["C", "2i", 0.1233, 0.9426, 0.8936], ["C", "2i", 0.1494, 0.0992, 0.9579], ["C", "2i", 0.149, 0.7407, 0.6544], ["C", "2i", 0.1979, 0.5895, 0.1708], ["C", "2i", 0.2248, 0.4435, 0.1373], ["C", "2i", 0.2456, 0.8859, 0.78], ["C", "2i", 0.2278, 0.177, 0.5636], ["C", "2i", 0.265, 0.687, 0.5484], ["C", "2i", 0.444, 0.4404, 0.1372], ["C", "2i", 0.4215, 0.0734, 0.3174], ["C", "2i", 0.4616, 0.9774, 0.7903], ["C", "2i", 0.4814, 0.7795, 0.5617], ["H", "2i", -0.0243, 0.6723, 0.6356], ["H", "2i", 0.1099, 0.6583, 0.8754], ["H", "2i", 0.0892, 0.1249, 0.4614], ["H", "2i", 0.1875, 0.5761, 0.4508], ["H", "2i", 0.1776, 0.2466, 0.6606], ["H", "2i", 0.2548, 0.176, 0.9179], ["H", "2i", 0.2733, 0.0862, 0.5854], ["H", "2i", 0.2569, -0.0031, 0.3055], ["H", "2i", 0.4578, 0.9093, 0.1151], ["O", "2i", 0.4174, 0.2817, 0.5477], ["N", "2i", 0.1692, 0.7062, 0.1979], ["N", "2i", 0.376, 0.5596, 0.8625]], "relaxed_in": "r²SCAN+rVV10", "starting_structure": "a measured one from the Crystallography Open Database"}, "ground_state": {"method": "r²SCAN+rVV10", "program": "dft", "energy_above_hull_meV_per_atom": 307, "magnetic_order": "none"}, "notes_on_the_results": {"notes": ["The remaining notes are on the crystal's structure and ground state.", "Its volume ends 8% smaller and its cell's c ends 7% shorter than in the measured structure from which it began. The calculation leaves out thermal and zero-point expansion.", "In our tests on crystals of molecules, so narrow a gap in r²SCAN+rVV10 was typically 25 to 40% narrower than HSE06's, which may itself be too narrow."], "on_the_method": {"known_error": "We have no test on crystals of molecules or on bands as narrow as its holes', whose masses depend strongly on the functional, and whose real carriers often hop as small polarons."}}, "run_times": {"this_property": ["r²SCAN+rVV10 single point with band energies, 5 runs (52 atoms, 24 k-points): from 19 s (bands at 62 k-points) to 42 s (bands at 320 k-points) on 16 vCPUs (AMD EPYC), summing to 2.5 min.", "BoltzTraP2, band interpolation and Boltzmann transport (52 atoms, 2 bands, 587 irreducible k-points): 6 s on 4 vCPUs (AMD EPYC).", "Together these used 40 vCPU-minutes."]}}